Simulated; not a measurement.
{"formula": "Zn2TeSe", "space_group": "Cm", "property": "lattice thermal conductivity", "of": {"temperature_K": 600}, "method": {"name": "the phonons' Boltzmann equation with three-phonon, four-phonon and isotope scattering, and wave-like tunnelling between branches, on forces from r²SCAN+rVV10", "program": "The DFT code, phono3py 4.13 and FourPhonon 1.3, with our own scripts for the force constants", "known_error": "In our test of r²SCAN near 300 K on 44 crystals that are bonded in three dimensions, it lay typically 13% above single crystals' measured values and 50% above polycrystals', and one in ten was off by a factor of 2."}, "notes": ["Te and Se are ordered here on sites with like surroundings, over which a real sample may mix them at random. The conductivity is the ordered model's. Scattering by disorder is left out, so the disordered alloy's may be several times lower, above all where it mixes unlike masses.", "The conductivity is a mean over directions, for the perfect lattice as it is at 0 K, whether or not that survives to this temperature.", "The force constants were fitted to the forces in 178 randomly displaced supercells, with Born charges found by perturbation theory with r²SCAN.", "The strongest bonds set the cubic forces' share, which says little of a loosely held atom.", "The carriers' medians are weighted by the heat that each mode carries, and that of the free path needn't be the product of the other two. These medians follow whichever modes still carry the heat, so more scattering can raise them.", "Branches are counted from the lowest at each wavevector.", "The phonons' mesh has 1,350 wavevectors, and a listed mode's share of the heat is that of all its equivalent wavevectors together. The modes nearest Γ also stand for the longer waves that the mesh misses, so their shares, and those of the lowest frequencies, depend on the mesh. The four-phonon rates are sampled at random, so the lifetime and share of a mode that is scattered mostly that way can be far off.", "Tunnelling between branches is in the conductivity, and is left out of the shares of the heat and of the medians.", "The grains' walls are taken to scatter every phonon. The values by axis within one grain have the bulk crystal's tunnelling.", "An element's sites are numbered in the order in which the structure lists them.", "Wavevectors q are in the reciprocal axes of the conventional cell.", "The values leave out spin–orbit coupling.", "The remaining notes are on the crystal's structure and ground state.", "The gap in r²SCAN+rVV10 is typically 20 to 30% too narrow, by our tests.", "With spin–orbit coupling a gap in r²SCAN+rVV10 is usually too narrow, so it needn't be nearer the real one than the gap without."], "structure": {"cell": {"a": 13.736, "b": 4.154, "c": 7.17, "beta": 100.22}, "sites": [["Zn", "2a", 0, 0, 0], ["Zn", "2a", 0.2363, 0, 0.7482], ["Zn", "2a", 0.4827, 0, 0.4668], ["Zn", "2a", 0.7463, 0, 0.2215], ["Te", "2a", 0.4301, 0, 0.8009], ["Te", "2a", 0.6761, 0, 0.54], ["Se", "2a", 0.1819, 0, 0.0543], ["Se", "2a", 0.9276, 0, 0.2906]], "relaxed_in": "r²SCAN+rVV10", "starting_structure": "a calculated one from the Alexandria database"}, "values": {"conductivity_W_per_m_K": 4.7, "conductivity_by_axis_W_per_m_K": {"a": 4.5, "b": 5.0, "c": 4.7}, "isotopically_pure_conductivity_W_per_m_K": 4.8, "conductivity_in_100_nm_grains_W_per_m_K": 2.9, "conductivity_by_axis_within_one_100_nm_grain_W_per_m_K": {"a": 2.7, "b": 3.2, "c": 2.9}, "frequency_below_which_heat_is_carried_in_100_nm_grains_cm-1": {"50%": 49, "90%": 101}, "percent_of_heat_by_the_lowest_three_branches_in_100_nm_grains": 59, "lattice_thermal_diffusivity_mm2_per_s": 2.9, "isochoric_heat_capacity_MJ_per_m3_K": 1.63, "heat_carriers": {"median_free_path_nm": 54, "median_speed_km_per_s": 2.1, "median_lifetime_ps": 23, "percent_of_heat_capacity_that_carries_half_the_heat": 1.1}, "frequency_below_which_heat_is_carried_cm-1": {"50%": 38, "90%": 89}, "percent_of_heat_by_frequency_cm-1": {"0 to 20": 16, "20 to 40": 36, "40 to 60": 25, "60 to 80": 10, "80 to 100": 6, "100 to 120": 4, "over 120": 3}, "percent_of_heat_by_branch": {"1": 28, "2": 25, "3": 20, "4": 3, "5": 3, "6": 3, "7 to 24": 18}, "modes_that_carry_the_most_heat": [{"branch": 3, "at": "q = (0, 0, 1/9)", "equivalent_wavevectors": 2, "frequency_cm-1": 22, "speed_km_per_s": 4.2, "lifetime_ps": 94, "percent_of_heat": 2.1}, {"branch": 3, "at": "q = (1/5, 0, 0)", "equivalent_wavevectors": 2, "frequency_cm-1": 22, "speed_km_per_s": 4.4, "lifetime_ps": 81, "percent_of_heat": 1.8}, {"branch": 3, "at": "q = (1/5, 1/15, 0)", "equivalent_wavevectors": 4, "frequency_cm-1": 30, "speed_km_per_s": 4.1, "lifetime_ps": 49, "percent_of_heat": 1.7}, {"branch": 1, "at": "q = (1/5, 1/15, 0)", "equivalent_wavevectors": 4, "frequency_cm-1": 15, "speed_km_per_s": 2.4, "lifetime_ps": 130, "percent_of_heat": 1.7}, {"branch": 3, "at": "q = (0, 1/15, 0)", "equivalent_wavevectors": 2, "frequency_cm-1": 23, "speed_km_per_s": 4.2, "lifetime_ps": 71, "percent_of_heat": 1.6}, {"branch": 3, "at": "q = (0, 1/15, 1/9)", "equivalent_wavevectors": 4, "frequency_cm-1": 33, "speed_km_per_s": 4.3, "lifetime_ps": 36, "percent_of_heat": 1.4}, {"branch": 2, "at": "q = (0, 0, 1/9)", "equivalent_wavevectors": 2, "frequency_cm-1": 13, "speed_km_per_s": 2.4, "lifetime_ps": 190, "percent_of_heat": 1.3}, {"branch": 3, "at": "q = (1/5, 1/15, −1/9)", "equivalent_wavevectors": 4, "frequency_cm-1": 33, "speed_km_per_s": 3.9, "lifetime_ps": 43, "percent_of_heat": 1.3}], "heat_capacity_weighted_anharmonic_linewidth_percent_of_frequency": 2.8, "that_linewidth_without_four_phonon_scattering_percent": 1.4, "cubic_forces_at_classical_thermal_displacements_percent_of_harmonic": 30, "four_phonon_percent_of_heat_carrying_phonons_scattering": 25, "tunnelling_percent_of_conductivity": 3}, "ground_state": {"method": "r²SCAN+rVV10", "program": "dft", "energy_above_hull_meV_per_atom": 18, "magnetic_order": "none"}, "notes_on_the_results": {"notes": ["The conductivity would be 38% higher without four-phonon scattering, and 1% lower in the relaxation-time approximation.", "Our own correction for the longest sound waves, which phono3py's mesh samples poorly, gives 11% of the conductivity.", "Tunnelling isn't calculated again for the mean values without four-phonon scattering, with one isotope of each element and in grains, but is held at 0.16 W/(m K).", "By the fitted force constants, the lowest optical mode at Γ is 45 cm⁻¹, moving the atoms mostly along b, with 49% of its kinetic energy on Te (30% on Te2 and 19% on Te1) and 41% on Zn (19% on Zn2 and 12% on Zn1); and the lowest mode of the waves that double the cell, at the zone-boundary point q = (1, 0, 0), is 37 cm⁻¹, moving the atoms mostly along b, with 52% of its kinetic energy on Te (48% on Te2) and 39% on Zn (28% on Zn2). Under 40 cm⁻¹ the fit can be off by tens of cm⁻¹, and can hide a weak instability.", "A separate calculation of its harmonic spectrum, by frozen waves, found no imaginary mode at its own wavevectors."]}, "run_times": {"this_property": ["Drawing of randomly displaced supercells: 2 s on 4 vCPUs (AMD EPYC).", "r²SCAN+rVV10 single point, 142 runs: from 8 s (32 atoms, 2×2×2 k-mesh) to 30 s (40 atoms, 3×3×3 k-mesh) on 16 vCPUs (AMD EPYC), summing to 30 min.", "r²SCAN+rVV10 single point, 40 runs (24 atoms): from 16 s (2×2×2 k-mesh) to 33 s (12 k-points) on 4 vCPUs, summing to 15 min.", "r²SCAN DFPT permittivity and Born charges with their ground state (8 atoms, 80 k-points, 480-point k-mesh for the density and further k-points of its own for the field's response): 91 s on 16 vCPUs (AMD EPYC).", "phono3py and FourPhonon, phonon Boltzmann transport with three-phonon scattering and randomly sampled four-phonon processes, after a fit of force constants to given forces (8 atoms, 1,350 three-phonon q-points): 4.5 min on 16 vCPUs (AMD EPYC).", "Together these used 11 vCPU-hours."]}}